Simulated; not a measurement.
{"formula": "Rb2H2Te", "space_group": "C2/c", "property": "Bader charges", "method": {"name": "r²SCAN+rVV10, with Bader's analysis of the density", "program": "our DFT code", "known_error": "In our tests on over 100 crystals, our DFT code's and VASP's mean charges of an element differed by 0.01 e in the median, and by about 0.3 e at most, in perchlorates, where our DFT code's match a calculation with all the electrons."}, "notes": ["A Bader charge is not an oxidation state: in a salt it's usually smaller, and in an alloy it also counts how the atoms share the space.", "Our own script averages the atoms' charges, and gives any maximum of the density on a bond between two like atoms of a non-metal or metalloid to those atoms.", "The values leave out spin–orbit coupling.", "The remaining notes are on the crystal's structure and ground state.", "The gap in r²SCAN+rVV10 is typically 20 to 30% too narrow, by our tests.", "With spin–orbit coupling a gap in r²SCAN+rVV10 is usually too narrow, so it needn't be nearer the real one than the gap without."], "values": {"mean_charges_e": {"Rb": 0.77, "H": -0.03, "Te": -1.48}, "mean_basin_volumes_Å3": {"Rb": 31.9, "H": 10.9, "Te": 65.2}}, "structure": {"cell": {"a": 10.52, "b": 5.945, "c": 10.32, "beta": 110.76}, "sites": [["Rb", "8f", 0.1274, 0.2319, 0.1278], ["H", "8f", 0.2236, 0.294, 0.4835], ["Te", "4e", 0, 0.7278, 0.25]], "relaxed_in": "r²SCAN+rVV10", "starting_structure": "a calculated one from the Alexandria database"}, "ground_state": {"method": "r²SCAN+rVV10", "program": "our DFT code", "energy_above_hull_meV_per_atom": 0, "magnetic_order": "none"}, "run_times": {"this_property": ["Our DFT code, r²SCAN+rVV10 single point with Bader charges (10 atoms, 147 k-points): 7 s on 16 vCPUs (Intel Xeon)."]}}